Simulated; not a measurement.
{"formula": "CuIn5", "space_group": "P4/mmm", "property": "orbital make-up of the electronic states", "method": {"name": "r²SCAN, with Löwdin's projections of the states", "program": "our DFT code", "known_error": "In our tests on 61 crystals, our DFT code and VASP agreed within 0.05 eV on a centre and 1 point on a share nine times in ten, but another choice of orbitals often changes a share by 10 to 60% of itself, and typically moves a centre by 0.1 eV, or by 0.3 for an early metal's d and 0.7 for a metal's p."}, "notes": ["Our DFT code projects the states on free atoms' orbitals, made orthogonal by Löwdin's method, and our own script averages over energy, so counts and shares are approximate.", "A shell's centre is the mean energy of the middle 80% of its filled states, over all its element's atoms, and its marks are the means around their 10% and 90% points. Its count includes its share of the bonds, so a formally empty shell has one too.", "Energies are from the Fermi level, and states are counted down to −12 eV, or −17 for In 5s and In 5p. A shell may have gaps between its marks, so its centre is a mean and needn't be a level. Weight in a distant band can pull a mark far out, and the centre too.", "Densities of states are of both spins, and are converged to about 5%, except beside narrow peaks and in dips. Those at the Fermi level are averaged over about 0.1 eV, so beside a steep edge they take in its tail.", "The rest of the states lies in shells that aren't named, such as most elements' outer s, or in no orbital, as between the atoms. Most metals' empty p shells aren't projected on, so their neighbours' counts and shares take in part of that weight.", "These states are calculated without spin–orbit coupling, which would split In 5p."], "structure": {"cell": {"a": 3.136, "c": 14.108}, "sites": [["Cu", "1a", 0, 0, 0], ["In", "1d", 0.5, 0.5, 0.5], ["In", "2g", 0, 0, 0.3118], ["In", "2h", 0.5, 0.5, 0.1235]], "relaxed_in": "r²SCAN", "starting_structure": "a calculated one from the Alexandria database"}, "values": {"filled_shells": {"Cu 3d": {"electrons_per_atom": 9.7, "centre_eV": -3.31, "lower_mark_eV": -4.2, "upper_mark_eV": -2.5}, "In 5s": {"electrons_per_atom": 1.3, "centre_eV": -4.76, "lower_mark_eV": -8.6, "upper_mark_eV": -1.0}, "In 5p": {"electrons_per_atom": 1.8, "centre_eV": -3.65, "lower_mark_eV": -7.9, "upper_mark_eV": -0.6}}, "states_at_the_fermi_level_per_eV_per_atom": 0.41, "mean_states_per_eV_per_atom_in_ranges_from_the_fermi_level": {"−1.5 to 0 eV": 0.41, "−0.3 to 0 eV": 0.44, "0 to 0.3 eV": 0.4, "0 to 1.5 eV": 0.39}, "shares_at_the_fermi_level_percent": {"In 5p": 64, "In 5s": 27, "Cu 3d": 3, "the rest": 6}, "states_at_the_fermi_level_per_eV_per_atom_of_its_element": {"Cu 3d": 0.084, "In 5s": 0.13, "In 5p": 0.31}}, "ground_state": {"method": "r²SCAN", "program": "our DFT code", "energy_above_hull_meV_per_atom": 92, "magnetic_order": "none"}, "notes_on_the_results": {"notes": ["Within 1.5 eV of the Fermi level the density of states, per eV and atom and averaged over about 0.1 eV, is highest (0.45) at the upper end of that range. Within 1.5 eV of the Fermi level it is lowest (0.35) at +0.75 eV."]}, "run_times": {"this_property": ["Our DFT code, r²SCAN single point with density of states (6 atoms, 363 k-points, 2,205-point k-mesh for the density of states): 28 s on 4 vCPUs (AMD EPYC)."]}}